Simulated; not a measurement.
{"formula": "NiC8H12S4", "space_group": "P-1", "property": "band gap", "method": {"name": "HSE06, without phonons or spin–orbit coupling, but for the values that name the coupling", "program": "dft", "known_error": ""}, "structure": {"cell": {"a": 6.93, "b": 7.078, "c": 7.271, "alpha": 115.79, "beta": 117.19, "gamma": 93}, "sites": [["Ni", "1a", 0, 0, 0], ["C", "2i", 0.108, 0.2447, 0.7846], ["C", "2i", 0.1121, 0.7536, 0.2725], ["C", "2i", 0.2315, 0.3469, 0.7113], ["C", "2i", 0.2371, 0.647, 0.408], ["H", "2i", 0.1336, 0.2718, 0.5146], ["H", "2i", 0.1375, 0.4735, 0.3136], ["H", "2i", 0.2526, 0.524, 0.7914], ["H", "2i", 0.2632, 0.7297, 0.5884], ["H", "2i", 0.3995, 0.3248, 0.767], ["H", "2i", 0.4038, 0.6539, 0.429], ["S", "2i", 0.2403, 0.1227, 0.9431], ["S", "2i", 0.2418, 0.8786, 0.1864]], "relaxed_in": "r²SCAN+rVV10", "starting_structure": "a measured one from the Crystallography Open Database"}, "values": {"band_gap_eV": 0.64, "gap_type": "direct", "valence_top_at": "Γ", "conduction_bottom_at": "Γ", "least_direct_gap_eV": 0.64, "band_gap_with_spin_orbit_eV": 0.64}, "ground_state": {"method": "r²SCAN+rVV10", "program": "dft", "energy_above_hull_meV_per_atom": 99, "band_gap_eV": 0.46, "magnetic_order": "none"}, "notes_on_the_results": {"notes": ["Spin–orbit coupling doesn't change the gap in r²SCAN on this structure, and so is taken not to change HSE06's.", "The remaining notes are on the crystal's structure and ground state.", "Its volume ends 6% smaller than in the measured structure from which it began. The calculation leaves out thermal and zero-point expansion."]}, "run_times": {"this_property": ["HSE06 single point, 2 runs (25 atoms, 4×4×4 k-mesh): 16 to 19 s each on 32 vCPUs (AMD EPYC).", "r²SCAN single point, 2 runs (25 atoms): 5 s (48 k-points) and 10 s (150 k-points) on 16 vCPUs (AMD EPYC).", "r²SCAN single point with band energies, 2 runs (25 atoms, 100 k-points): 7 s (bands at 7 k-points) and 13 s (bands at 258 k-points) on 16 vCPUs (AMD EPYC).", "r²SCAN+SOC single point with band energies (25 atoms, 4×4×4 k-mesh, with a search for the band edges over many further k-points): 16 s on 16 vCPUs (AMD EPYC).", "Together these used 32 vCPU-minutes.", "Of these, the runs added for a study of the band edges with spin–orbit coupling (methods run: r²SCAN, r²SCAN+SOC) used 14 vCPU-minutes.", "A calculation may also rest on runs that weren't added for it."]}}